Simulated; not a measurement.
{"formula": "Zr4TiFe5", "space_group": "P4/mmm", "property": "orbital make-up of the electronic states", "method": {"name": "r²SCAN, with Löwdin's projections of the states", "program": "our DFT code", "known_error": "In our tests on 61 crystals, our DFT code and VASP agreed within 0.05 eV on a centre and 1 point on a share nine times in ten, but another choice of orbitals often changes a share by 10 to 60% of itself, and typically moves a centre by 0.1 eV, or by 0.3 for an early metal's d and 0.7 for a metal's p."}, "notes": ["Our DFT code projects the states on free atoms' orbitals, made orthogonal by Löwdin's method, and our own script averages over energy, so counts and shares are approximate.", "A shell's centre is the mean energy of the middle 80% of its filled states, over all its element's atoms, and its marks are the means around their 10% and 90% points. Its count includes its share of the bonds, so a formally empty shell has one too.", "Energies are from the Fermi level, and states are counted down to −12 eV, or −17 for Zr 4d and Ti 3d. A shell may have gaps between its marks, so its centre is a mean and needn't be a level. Weight in a distant band can pull a mark far out, and the centre too.", "Densities of states are of both spins, and are converged to about 5%, except beside narrow peaks and in dips. Those at the Fermi level are averaged over about 0.1 eV, so beside a steep edge they take in its tail.", "The rest of the states lies in shells that aren't named, such as most elements' outer s, or in no orbital, as between the atoms. Most metals' empty p shells aren't projected on, so their neighbours' counts and shares take in part of that weight.", "The remaining notes are on the crystal's structure and ground state.", "r²SCAN puts the magnetic metals Cr, Fe and Co too low in energy beside many of their compounds, so one that has been made can seem unstable, most of all where that element is among its competing phases.", "r²SCAN can give a metal moments that are too large, or that the real one lacks, and can choose the wrong order."], "values": {"filled_shells": {"Zr 4d": {"electrons_per_atom": 3.2, "centre_eV": -2.06, "lower_mark_eV": -3.7, "upper_mark_eV": -0.5}, "Ti 3d": {"electrons_per_atom": 2.9, "centre_eV": -1.74, "lower_mark_eV": -3.5, "upper_mark_eV": -0.4}, "Fe 3d": {"electrons_per_atom": 6.8, "centre_eV": -1.9, "lower_mark_eV": -3.2, "upper_mark_eV": -0.4}}, "states_at_the_fermi_level_per_eV_per_atom": 0.87, "mean_states_per_eV_per_atom_in_ranges_from_the_fermi_level": {"−1.5 to 0 eV": 1.27, "−0.3 to 0 eV": 1.17, "0 to 0.3 eV": 0.76, "0 to 1.5 eV": 0.73}, "shares_at_the_fermi_level_percent": {"Fe 3d": 54, "Zr 4d": 20, "Ti 3d": 8, "the rest": 18}, "states_at_the_fermi_level_per_eV_per_atom_of_its_element": {"Zr 4d": 0.44, "Ti 3d": 0.68, "Fe 3d": 0.94}}, "structure": {"cell": {"a": 3.188, "c": 15.867}, "sites": [["Zr", "2g", 0, 0, 0.1953], ["Zr", "2g", 0, 0, 0.3982], ["Ti", "1a", 0, 0, 0], ["Fe", "1d", 0.5, 0.5, 0.5], ["Fe", "2h", 0.5, 0.5, 0.089], ["Fe", "2h", 0.5, 0.5, 0.2955]], "relaxed_in": "r²SCAN", "starting_structure": "a calculated one from the Alexandria database"}, "ground_state": {"method": "r²SCAN", "program": "our DFT code", "energy_above_hull_meV_per_atom": 121, "magnetic_order": "ferrimagnetic"}, "notes_on_the_results": {"notes": ["Within 1.5 eV of the Fermi level the density of states, per eV and atom and averaged over about 0.1 eV, is highest (1.55) at −0.45 eV. Within 1.5 eV of the Fermi level it is lowest (0.52) at +0.70 eV."]}, "run_times": {"this_property": ["Our DFT code, r²SCAN single point with density of states (10 atoms, 363 k-points, 2,205-point k-mesh for the density of states, spin-polarised): 38 s on 16 vCPUs (AMD EPYC)."]}}